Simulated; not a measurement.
{"material": "amorphous SiO₂/largely crystalline HfO₂ with an oxide layer of 50% Mg and 50% U", "family": "dipole layers between amorphous silica and largely crystalline hafnia", "design": {"dopant": "U", "codopant": "Mg", "share": 50}, "added_cations_1e14_per_cm2": {"Mg": 3.63, "U": 3.63}, "method": "Learned potentials made this structure. NEP89 quenched the two films, and PET-MAD relaxed them, and then, with every mass set to 25 u, melted the middle of the stack at 5000 K, held it at 3200 K for 4.5 ps, cooled it to 1400 K in 9 ps and then to 100 K, and relaxed it. r²SCAN at 500 eV (PAW, Γ point, dipole correction) then relaxed it for up to 12 steps, towards 0.12 eV/Å. Atoms tagged 0 stayed where the potentials put them, and those tagged 2 moved as one body. The undoped stacks' and crystalline oxides' values were calculated beforehand in the DFT code, with the same PAW files. A threshold shift is the vacuum step of a blank, which is the same stack with a layer of HfO₂, less this stack's.", "check_against_measurements": "This method missed its check: for six elements, differences between mean shifts were 0.32 V off, where 0.25 was allowed and predicting no change gives 0.44. That supports a large change's direction, and not its size. The other quantities are unchecked. No measured shift was compared for U.", "limits": "There is no silicon channel, gate metal or fixed charge, and the layer was put at the interface by hand. The potentials have no explicit long-range electrostatics. PET-MAD's energies favour large dipoles more than r²SCAN's do, so it probably exaggerates differences between layers. The slab's free faces can set its gap. The melt's height is fixed by an assumed volume for each oxide, which the added thickness mostly repeats.", "note": "This is one small glass. Its step scatters from glass to glass by 0.6 to 1.2 V, depending on the layer, so only the mean of many is a prediction. A state's shares are as the DFT code divides it among the atoms, and another division would give other shares.", "zero_of_the_shifts": "The blank only adds HfO₂ to HfO₂, which should shift nothing, yet its vacuum step lies 0.26 ± 0.05 V from that of the stack with no layer, for an unknown cause. So the zero of these shifts is unsure by about that much, and those from the blank were mostly more negative than the measured ones.", "threshold_shift_of_all_cells_V": {"mean": -0.366, "standard_error": 0.068, "cells": 126, "mean_from_the_stack_with_no_layer": -0.092}, "r2SCAN": {"vacuum_step_hafnia_less_silica_eV": -1.937, "slab_gap_eV": 0.757, "highest_filled_state_shares": {"O": 0.93, "Si": 0.04, "Hf": 0.0, "U": 0.01, "Mg": 0.02}, "lowest_empty_state_shares": {"O": 0.12, "Si": 0.0, "Hf": 0.01, "U": 0.87, "Mg": 0.0}, "threshold_shift_V": 0.115, "largest_force_left_eV_per_angstrom": 0.527, "dopants": {"Mg": {"effective_coordination_number": 4.51, "oxygen_bond_angstrom": 2.063, "share_of_its_oxygens_on_Si": 0.39, "share_of_its_oxygens_on_Hf": 0.61}, "U": {"effective_coordination_number": 4.02, "oxygen_bond_angstrom": 1.972, "share_of_its_oxygens_on_Si": 0.22, "share_of_its_oxygens_on_Hf": 0.56}}, "Si_O_Si_bridges": 41, "oxygens_on_one_Si": 14, "O_O_bonds": 0}, "structure_from_the_learned_potentials": {"cell_angstrom": [10.5, 10.5, 29.0], "elements": "O O Si O O O O O O Si Si Si Si O O Si O Si O O O Si Si O O Si O O Si O O O O Si O Si Si O O Si O O O O O O O O Si O O O Si O O O O Si Si Si Si O Si Si O O O O O Si O O Hf O O Hf O Hf Hf O O O Hf Hf O O Hf O Hf O Hf O O O Hf O Hf O O O O O Hf O O O O O O O O O O O O O O O O Hf O O Hf Hf O O O Hf O O Hf Hf O O O Hf O O Hf Hf O Hf Hf Hf O O O O O U U O O Mg O O U U Mg O O Mg O O O Mg O O", "tags": "110010010100100011101110111010101001111001101001011001010110000100111010212121212121211122222212111112212222111211112111111211222211222212212122111111111111111111111111", "positions_angstrom": [[4.738, 0.409, 18.022], [4.502, 8.584, 9.791], [0.344, 5.976, 6.113], [9.718, 9.804, 5.302], [2.916, 2.172, 8.693], [4.152, 6.838, 7.8], [7.251, 0.693, 5.186], [1.889, 5.087, 11.986], [0.529, 8.757, 7.421], [7.196, 7.847, 12.302], [0.458, 9.596, 8.793], [3.5, 6.407, 6.373], [7.865, 5.207, 10.613], [6.832, 5.11, 6.664], [0.654, 3.058, 7.845], [5.507, 4.121, 6.532], [7.135, 10.301, 9.661], [8.504, 10.006, 10.516], [7.711, 5.538, 9.012], [6.113, 8.684, 7.806], [0.89, 2.274, 10.42], [4.122, 3.152, 9.186], [1.68, 9.338, 11.546], [4.323, 5.068, 5.916], [9.174, 0.875, 11.043], [1.606, 8.7, 16.513], [5.76, 2.153, 12.938], [5.189, 3.599, 8.04], [1.296, 2.03, 8.883], [5.562, 2.706, 5.66], [9.35, 4.848, 10.902], [8.28, 10.356, 7.39], [4.368, 4.219, 12.291], [6.818, 10.139, 8.073], [4.544, 0.043, 5.27], [0.076, 1.492, 11.645], [5.159, 0.061, 16.479], [5.661, 8.427, 12.193], [9.566, 9.249, 9.552], [5.759, 1.071, 5.823], [3.595, 9.379, 7.42], [3.318, 9.381, 11.929], [3.81, 6.679, 11.377], [9.48, 6.137, 7.043], [4.037, 0.085, 15.359], [8.721, 3.647, 7.394], [3.735, 7.748, 5.411], [1.603, 9.217, 9.905], [0.486, 8.895, 5.786], [3.464, 4.508, 9.837], [10.488, 5.808, 13.683], [1.92, 6.02, 6.591], [4.563, 8.34, 8.224], [6.783, 4.032, 11.092], [1.916, 9.595, 5.342], [7.285, 6.54, 11.385], [0.292, 7.362, 5.217], [4.327, 8.206, 11.335], [5.573, 3.165, 11.687], [8.717, 0.44, 5.918], [3.476, 9.358, 5.792], [0.119, 4.393, 5.635], [10.071, 3.192, 6.629], [3.331, 5.128, 11.322], [9.642, 1.796, 5.916], [0.574, 0.648, 8.417], [1.447, 9.721, 15.315], [1.027, 0.217, 12.048], [4.886, 2.4, 10.417], [8.234, 5.179, 7.531], [8.154, 9.04, 11.768], [5.866, 0.78, 7.42], [6.64, 6.023, 22.287], [1.956, 0.582, 17.679], [4.891, 7.136, 21.996], [6.707, 6.934, 18.347], [6.638, 4.65, 23.759], [4.967, 4.366, 19.682], [1.392, 3.359, 23.387], [8.386, 7.985, 19.082], [3.142, 4.65, 23.758], [6.69, 0.463, 20.039], [8.391, 8.609, 23.383], [3.834, 3.539, 14.498], [1.394, 9.864, 21.8], [3.076, 8.286, 17.0], [8.291, 4.384, 19.742], [8.648, 2.76, 18.517], [3.14, 6.023, 22.285], [3.14, 9.9, 23.759], [10.141, 0.776, 22.283], [10.141, 4.652, 23.76], [3.141, 2.209, 23.814], [6.641, 7.459, 23.812], [3.207, 2.076, 18.264], [1.392, 4.614, 21.803], [3.531, 7.252, 18.636], [2.849, 8.692, 19.795], [8.086, 4.601, 13.537], [6.664, 3.208, 20.004], [9.23, 10.234, 14.75], [8.389, 4.614, 21.804], [8.391, 3.359, 23.387], [0.343, 2.031, 15.716], [10.141, 2.211, 23.811], [3.14, 7.459, 23.81], [4.891, 1.888, 21.997], [10.141, 7.462, 23.811], [6.019, 9.121, 16.434], [8.256, 5.511, 18.096], [10.168, 0.251, 20.072], [8.389, 9.864, 21.799], [8.059, 0.149, 17.816], [1.505, 6.238, 18.336], [6.696, 5.795, 20.123], [3.078, 0.788, 20.08], [8.39, 7.139, 21.995], [0.618, 8.845, 17.898], [1.016, 3.302, 18.312], [2.036, 1.104, 15.386], [3.196, 2.616, 16.278], [10.114, 5.404, 20.087], [9.897, 3.191, 16.878], [6.64, 0.773, 22.286], [3.158, 3.419, 19.78], [3.22, 5.86, 20.194], [10.14, 9.902, 23.753], [1.392, 8.609, 23.383], [4.89, 9.861, 21.802], [1.392, 1.891, 21.996], [8.418, 9.883, 19.586], [1.515, 4.68, 19.662], [4.892, 4.612, 21.801], [6.642, 2.209, 23.812], [6.641, 9.9, 23.758], [4.891, 8.607, 23.385], [4.938, 5.768, 18.229], [8.39, 1.89, 21.995], [3.14, 0.774, 22.287], [1.527, 10.113, 19.446], [1.39, 7.139, 21.994], [6.786, 1.767, 18.375], [10.14, 6.024, 22.287], [4.892, 3.358, 23.385], [3.036, 1.828, 13.764], [2.559, 4.927, 14.71], [6.306, 1.25, 16.266], [7.474, 7.53, 13.886], [6.506, 6.34, 16.296], [7.717, 9.51, 15.366], [1.634, 6.624, 13.793], [0.876, 7.342, 15.929], [6.531, 10.384, 14.085], [0.045, 4.327, 12.219], [5.724, 4.063, 14.894], [10.128, 5.144, 16.423], [7.482, 5.386, 15.019], [10.091, 6.794, 17.562], [6.862, 2.358, 14.669], [5.087, 2.94, 18.182], [8.696, 7.681, 16.457], [4.688, 9.896, 19.805], [3.192, 7.475, 14.012], [8.125, 3.395, 15.867], [10.378, 2.519, 12.806], [4.6, 0.432, 13.419], [1.046, 8.083, 12.3], [5.35, 8.211, 19.021]]}, "structure_after_r2SCAN": {"cell_angstrom": [10.5, 10.5, 29.0], "elements": "O O Si O O O O O O Si Si Si Si O O Si O Si O O O Si Si O O Si O O Si O O O O Si O Si Si O O Si O O O O O O O O Si O O O Si O O O O Si Si Si Si O Si Si O O O O O Si O O Hf O O Hf O Hf Hf O O O Hf Hf O O Hf O Hf O Hf O O O Hf O Hf O O O O O Hf O O O O O O O O O O O O O O O O Hf O O Hf Hf O O O Hf O O Hf Hf O O O Hf O O Hf Hf O Hf Hf Hf O O O O O U U O O Mg O O U U Mg O O Mg O O O Mg O O", "tags": "110010010100100011101110111010101001111001101001011001010110000100111010212121212121211122222212111112212222111211112111111211222211222212212122111111111111111111111111", "positions_angstrom": [[5.324, 0.544, 17.875], [4.539, 8.621, 9.795], [0.344, 5.976, 6.113], [9.718, 9.804, 5.302], [2.916, 2.173, 8.684], [4.152, 6.838, 7.8], [7.251, 0.693, 5.186], [1.942, 5.101, 11.984], [0.529, 8.757, 7.421], [7.211, 7.897, 12.252], [0.458, 9.596, 8.793], [3.5, 6.407, 6.373], [7.875, 5.282, 10.576], [6.832, 5.11, 6.664], [0.654, 3.058, 7.845], [5.507, 4.121, 6.532], [7.121, 10.33, 9.658], [8.51, 10.041, 10.47], [7.727, 5.61, 8.991], [6.113, 8.684, 7.806], [0.906, 2.293, 10.418], [4.117, 3.151, 9.17], [1.694, 9.353, 11.523], [4.323, 5.068, 5.916], [9.177, 0.906, 10.996], [2.154, 8.759, 16.426], [5.868, 2.196, 12.859], [5.189, 3.599, 8.04], [1.298, 2.027, 8.875], [5.562, 2.706, 5.66], [9.365, 5.012, 10.929], [8.28, 10.356, 7.39], [4.482, 4.28, 12.237], [6.818, 10.139, 8.073], [4.544, 0.043, 5.27], [0.075, 1.501, 11.622], [5.774, 0.312, 16.307], [5.675, 8.51, 12.243], [9.563, 9.253, 9.534], [5.759, 1.071, 5.823], [3.595, 9.379, 7.42], [3.338, 9.443, 11.904], [3.876, 6.714, 11.349], [9.48, 6.137, 7.043], [4.649, 0.327, 15.175], [8.721, 3.647, 7.394], [3.735, 7.748, 5.411], [1.616, 9.218, 9.89], [0.486, 8.895, 5.786], [3.48, 4.516, 9.827], [10.454, 5.738, 13.796], [1.92, 6.02, 6.591], [4.563, 8.34, 8.224], [6.835, 4.046, 10.955], [1.916, 9.595, 5.342], [7.198, 6.566, 11.365], [0.292, 7.362, 5.217], [4.354, 8.255, 11.34], [5.647, 3.201, 11.599], [8.717, 0.44, 5.918], [3.476, 9.358, 5.792], [0.119, 4.393, 5.635], [10.071, 3.192, 6.629], [3.386, 5.167, 11.3], [9.642, 1.796, 5.916], [0.574, 0.648, 8.417], [2.047, 9.823, 15.266], [1.014, 0.218, 12.024], [4.89, 2.402, 10.402], [8.234, 5.179, 7.531], [8.168, 9.061, 11.705], [5.866, 0.78, 7.42], [7.241, 6.165, 22.19], [2.529, 0.711, 17.631], [5.492, 7.279, 21.899], [7.338, 7.085, 18.153], [7.24, 4.792, 23.662], [5.557, 4.531, 19.586], [1.994, 3.502, 23.29], [9.024, 8.11, 19.084], [3.743, 4.793, 23.661], [7.259, 0.598, 19.953], [8.992, 8.752, 23.286], [4.148, 3.641, 14.433], [1.995, 10.007, 21.703], [3.62, 8.29, 16.845], [8.844, 4.51, 19.681], [9.207, 2.896, 18.429], [3.741, 6.165, 22.187], [3.741, 10.042, 23.662], [10.742, 0.919, 22.186], [10.742, 4.795, 23.662], [3.742, 2.352, 23.716], [7.242, 7.602, 23.715], [3.754, 2.237, 18.223], [1.993, 4.756, 21.706], [4.157, 7.387, 18.523], [3.504, 8.838, 19.674], [8.146, 4.331, 13.293], [7.228, 3.337, 19.907], [10.015, 9.397, 14.464], [8.99, 4.757, 21.707], [8.992, 3.501, 23.289], [0.686, 1.997, 15.735], [10.742, 2.354, 23.714], [3.741, 7.601, 23.712], [5.492, 2.03, 21.899], [10.742, 7.605, 23.714], [6.637, 9.378, 16.179], [8.865, 5.618, 18.022], [10.762, 0.388, 19.982], [8.99, 10.006, 21.702], [8.621, 0.296, 17.755], [2.114, 6.389, 18.292], [7.299, 5.94, 20.006], [3.675, 0.928, 19.998], [8.991, 7.281, 21.898], [1.23, 8.944, 17.853], [1.622, 3.403, 18.263], [2.455, 1.218, 15.457], [3.652, 2.76, 16.229], [10.698, 5.548, 19.956], [10.411, 3.339, 16.832], [7.242, 0.916, 22.189], [3.745, 3.571, 19.747], [3.843, 6.01, 20.088], [10.741, 10.045, 23.655], [1.993, 8.752, 23.286], [5.492, 10.003, 21.705], [1.993, 2.033, 21.899], [9.004, 10.029, 19.502], [2.119, 4.812, 19.578], [5.493, 4.754, 21.704], [7.243, 2.352, 23.715], [7.242, 10.043, 23.661], [5.492, 8.749, 23.288], [5.566, 5.919, 18.106], [8.992, 2.033, 21.898], [3.742, 0.916, 22.19], [2.134, 10.232, 19.387], [1.992, 7.282, 21.897], [7.323, 1.892, 18.275], [10.741, 6.167, 22.19], [5.493, 3.501, 23.288], [3.216, 1.958, 13.726], [2.815, 4.975, 14.631], [6.847, 1.553, 16.187], [7.654, 7.572, 13.792], [7.116, 6.366, 16.148], [8.39, 9.473, 15.19], [1.654, 6.598, 13.785], [1.235, 7.508, 15.882], [7.648, 10.811, 14.035], [0.049, 4.341, 12.19], [6.061, 4.177, 14.798], [10.89, 5.267, 16.571], [7.846, 5.366, 14.75], [10.635, 6.903, 17.638], [7.39, 2.369, 14.386], [5.614, 3.095, 18.117], [9.102, 7.784, 16.591], [5.31, 10.033, 19.679], [3.207, 7.479, 13.912], [8.684, 3.66, 15.754], [10.307, 2.526, 12.779], [4.593, 0.605, 13.196], [1.13, 8.051, 12.266], [5.996, 8.37, 18.83]]}, "run_times": ["melt and quench of 2 cells with the learned potential PET-MAD, 64 runs (168 atoms): 2,465 to 4,937 s each on 4 vCPUs (AMD EPYC, Intel Xeon).", "r²SCAN relaxation, 128 runs (168 atoms): 427 to 2,432 s each on 16 vCPUs (AMD EPYC, Intel Xeon).", "HSE06 single point, 4 runs (168 atoms): 837 to 1,033 s each on 16 vCPUs (AMD EPYC)."]}